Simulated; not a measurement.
{"formula": "NiFe2I8", "space_group": "C2/m", "property": "Bader charges", "method": {"name": "r²SCAN+U+rVV10 (U = 2.4 eV on Ni and 2.5 eV on Fe), with Bader's analysis of the density", "program": "our DFT code", "known_error": "In our tests on over 100 crystals, our DFT code's and VASP's mean charges of an element differed by 0.01 e in the median, and by about 0.3 e at most, in perchlorates, where our DFT code's match a calculation with all the electrons."}, "notes": ["A Bader charge is not an oxidation state: in a salt it's usually smaller, and in an alloy it also counts how the atoms share the space.", "Our own script averages the atoms' charges, and gives any maximum of the density on a bond between two like atoms of a non-metal or metalloid to those atoms.", "The values leave out spin–orbit coupling.", "The remaining notes are on the crystal's structure and ground state.", "In our tests on five chlorides and bromides, the gap in r²SCAN with a U was up to 1.5 eV too narrow.", "With spin–orbit coupling a gap in r²SCAN+U+rVV10 is usually too narrow, so it needn't be nearer the real one than the gap without.", "r²SCAN+U+rVV10 can choose the wrong magnetic order, or give one to a crystal that really has none."], "caution": "The crystal's structure or ground state is in some doubt; see the notes after the results.", "values": {"mean_charges_e": {"Ni": 0.8, "Fe": 1.13, "I": -0.38}, "mean_basin_volumes_Å3": {"Ni": 12.8, "Fe": 14.0, "I": 45.5}}, "structure": {"cell": {"a": 14.177, "b": 8.479, "c": 6.741, "beta": 91.99}, "sites": [["Ni", "2a", 0, 0, 0], ["Fe", "4i", 0.1714, 0, 0.6173], ["I", "4i", 0.1674, 0, 0.2362], ["I", "4i", 0.3421, 0, 0.725], ["I", "8j", 0.08, 0.2321, 0.7684]], "relaxed_in": "r²SCAN+U+rVV10 (U = 2.4 eV on Ni and 2.5 eV on Fe)", "starting_structure": "a calculated one from the Open Quantum Materials Database"}, "ground_state": {"method": "r²SCAN+U+rVV10", "program": "our DFT code", "energy_above_hull_meV_per_atom": 92, "magnetic_order": "antiferromagnetic"}, "notes_on_the_results": {"notes": ["The remaining notes are on the crystal's structure and ground state.", "The crystal's relaxation moved far from the starting structure.", "The ground state's band edges weren't searched for again with spin–orbit coupling, so its gap with that may be too wide."]}, "run_times": {"this_property": ["Our DFT code, r²SCAN+U+rVV10 single point with Bader charges (22 atoms, 48 k-points, spin-polarised): 4.9 min on 16 vCPUs (Intel Xeon)."]}}